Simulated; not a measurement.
{"formula": "NaAgZn2Cl6", "space_group": "C2/c", "property": "spin–orbit splittings at the band edges", "method": {"name": "r²SCAN with spin–orbit coupling", "program": "dft", "known_error": "In our tests on 11 semiconductors with no atom heavier than tellurium, r²SCAN's split-off energies were typically 5% under the measured ones (in Carrier and Wei, arXiv:cond-mat/0403409), while its gaps are usually too narrow, and its spin splittings have had only one test against measurement (Sakano et al., arXiv:1205.3005)."}, "notes": ["The bands, and so the gap, were made self-consistent with spin–orbit coupling, with no atom moved.", "The crystal has an inversion, which with time reversal keeps every level twofold, so no band's spins are split.", "Coordinates of k are in the reciprocal axes of the conventional cell.", "The remaining notes are on the crystal's structure and ground state.", "r²SCAN+rVV10 puts Cu's and Ag's filled d levels too high, so such a compound's gap is typically 1 to 2 eV too narrow, and can close."], "structure": {"cell": {"a": 12.634, "b": 11.532, "c": 6.614, "beta": 101.06}, "sites": [["Na", "4e", 0, 0.2293, 0.25], ["Ag", "4e", 0, 0.5989, 0.25], ["Zn", "8f", 0.2, 0.0891, 0.789], ["Cl", "8f", 0.1194, 0.4155, 0.1382], ["Cl", "8f", 0.1326, 0.2483, 0.624], ["Cl", "8f", 0.1341, 0.0708, 0.0917]], "relaxed_in": "r²SCAN+rVV10", "starting_structure": "a calculated one from the Alexandria database"}, "values": {"r²SCAN_gap_without_the_coupling_eV": 3.15, "r²SCAN_gap_with_the_coupling_eV": 3.13, "valence_top_at": "zone-boundary point k = (1, 0, 0)", "conduction_bottom_at": "Γ", "valence_spin_splitting_meV": 0, "valence_spin_splitting_coefficient_α_eV_Å": 0, "conduction_spin_splitting_meV": 0, "conduction_spin_splitting_coefficient_α_eV_Å": 0}, "ground_state": {"method": "r²SCAN+rVV10", "program": "dft", "energy_above_hull_meV_per_atom": 12, "magnetic_order": "none"}, "notes_on_the_results": {"notes": ["Without the coupling, neither edge is a threefold level that lies clear of the other bands, so no split-off energy is given."]}, "run_times": {"this_property": ["r²SCAN single point (20 atoms, 24 k-points): 13 s on 4 vCPUs (Intel Xeon).", "r²SCAN single point (20 atoms, 90 k-points): 15 s on 16 vCPUs (Intel Xeon).", "r²SCAN single point with band energies (20 atoms, 24 k-points, bands at 68 k-points): 27 s on 16 vCPUs (Intel Xeon).", "r²SCAN single point with band energies (20 atoms, 24 k-points, bands at 10 k-points): 18 s on 4 vCPUs (Intel Xeon).", "r²SCAN+SOC single point with band energies (20 atoms, 24 k-points, with a search for the band edges over many further k-points): 35 s on 16 vCPUs (Intel Xeon).", "Together these used 23 vCPU-minutes."]}}